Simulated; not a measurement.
{"formula": "Eu3V2O3S4", "space_group": "P6_3", "property": "relaxed structure and formation energy", "method": {"name": "r²SCAN", "program": "dft", "known_error": "On magnetic metals in our tests, it missed measured formation enthalpies by 0.08 eV per atom and volumes by 2% on average. Its competing phases and elements may have used any of our builds. Put on one zero, their energies agreed within 0.13 meV per atom in nine of ten, but about one magnetic run in fifty ended in another state."}, "notes": ["A learned potential took the relaxation's first steps, and DFT finished it. No distortion of lower symmetry was looked for, except any that an order of spins or orbitals brings, so the crystal may be unstable against one.", "The hull is built from a list of measured and predicted phases of these elements, in the same method. Most of those were relaxed by a learned potential and then loosely by DFT, which in a few left the potential's cell as it was.", "In our tests the cohesive energies of 22 transition metals missed by 0.4 eV per atom on average, and a compound carries its elements' errors in proportion.", "The states at the Fermi level are averaged over about 0.1 eV.", "A label such as V1 counts that element's sites, in the structure's order.", "Our list of phases has no other structure of this formula, so none was compared.", "r²SCAN can make the volume of a compound of divalent Eu 5% too small.", "r²SCAN can give a metal moments that are too large, or that the real one lacks, and can choose the wrong order."], "caution": "Some of these results are doubtful; see the notes after them.", "structure": {"cell": {"a": 9.529, "c": 5.689}, "sites": [["Eu", "6c", 0.0634, 0.3716, 0], ["V", "2a", 0, 0, 0.2641], ["V", "2b", "1/3", "2/3", 0.6243], ["O", "6c", 0.1425, 0.6024, 0.727], ["S", "2b", "1/3", "2/3", 0.2355], ["S", "6c", 0.0389, 0.2341, 0.5138]], "relaxed_in": "r²SCAN", "before_relaxation": {"source": "a guess, made by putting other elements into another crystal's structure, and relaxing or resizing it with learned potentials", "space_group": "P6_3", "cell": {"a": 9.474, "c": 5.76}, "sites": [["Eu", "6c", 0.06, 0.3715, 0], ["V", "2a", 0, 0, 0.2641], ["V", "2b", "1/3", "2/3", 0.6244], ["O", "6c", 0.139, 0.5972, 0.7271], ["S", "2b", "1/3", "2/3", 0.2394], ["S", "6c", 0.0369, 0.2336, 0.5143]]}}, "values": {"formation_energy_eV_per_atom": -2.409, "energy_above_hull_meV_per_atom": 0, "cohesive_energy_eV_per_atom": 5.43, "band_gap_eV": 0.0, "states_at_fermi_level_per_eV_per_atom": 0.84, "unenhanced_sommerfeld_coefficient_mJ_per_K2_per_mol_of_atoms": 1.97, "density_g_per_cm3": 5.45, "volume_Å3_per_atom": 18.64, "magnetic_order": "ferrimagnetic", "kind_of_order_is_decided_in_this_method": false, "net_moment_μB_per_formula_unit": 6.79, "dimensions_of_bonding": 3, "is_polar": true, "nearest_neighbours_Å": {"V–O": 1.71, "V–S": 2.21, "Eu–O": 2.46}, "neighbours": {"Eu": "3 O (1 at 2.46, 1 at 2.48 and 1 at 3.17 Å, the nearest two 98° apart) and 5 S at 2.87 to 3.16 Å [1 more S at 3.91 Å]", "V1": "6 S at 2.51 Å and 2 V at 2.84 Å [VS₆ octahedron]", "V2": "3 O at 1.71 Å and 1 S at 2.21 Å [VO₃S tetrahedron]", "O": "1 V at 1.71 Å and 3 Eu (1 at 2.46, 1 at 2.48 and 1 at 3.17 Å)", "S1": "1 V at 2.21 Å and 3 Eu at 3.01 Å", "S2": "2 V at 2.51 Å (69° apart) and 4 Eu at 2.87 to 3.16 Å"}, "shortest_distances_of_other_pairs_Å": {"Eu–V": 3.44}, "lowest_mixture_of_other_formulas": [{"formula": "EuVO3", "space_group": "Pnma", "share_of_atoms": 0.417, "formation_energy_eV_per_atom": -3.09, "structure_is_from": "the Materials Project"}, {"formula": "Eu3S4", "space_group": "I-43d", "share_of_atoms": 0.389, "formation_energy_eV_per_atom": -2.19, "structure_is_from": "the Materials Project"}, {"formula": "V3S4", "space_group": "C2/m", "share_of_atoms": 0.194, "formation_energy_eV_per_atom": -1.304, "structure_is_from": "the Materials Project"}], "energy_above_that_mixture_meV_per_atom": -17}, "notes_on_the_results": {"notes": ["Through its 3 O and 5 S, Eu shares faces with 2 Eu and 2 V, edges with 4 Eu and 1 V, and corners with 6 Eu and 4 V. Through its 6 S, V1 shares faces with 6 Eu and 2 V, and corners with 6 Eu. Through its 3 O and 1 S, V2 shares edges with 3 Eu, and corners with 6 Eu.", "The formation energy is relative to distorted bcc Eu (antiferromagnetic in r²SCAN), bcc V, O₂ molecules and orthorhombic S₈.", "The relaxed crystal is itself among the listed phases, one built by analogy with a form of Ba₃V₂O₃S₄.", "The magnetic order is undecided, since the lowest states are too close to rank with confidence.", "In its magnetic order, a distortion shifts atoms by up to 0.01 Å, which is averaged out in the structure that is given.", "Any gap is under 0.05 eV, as the valence and conduction bands touch or nearly do. r²SCAN puts europium's filled 4f states too high, which often closes a gap, and then makes its magnetic order unreliable. In that functional the crystal's electrons nearly fill whole bands, so the real one may well be a semiconductor."]}, "run_times": {"relaxation_and_ground_state": ["The learned potential PET-OMat, first guess at the structure, which DFT may not use (24 atoms): 8 s on 4 vCPUs (AMD EPYC).", "r²SCAN single point, 2 runs (24 atoms, spin-polarised): 54 s (45 k-points, light settings) and 74 s (36 k-points) on 4 vCPUs (Intel Xeon).", "r²SCAN single point, 50 runs (spin-polarised): from 27 s (24 atoms, 45 k-points, light settings) to 9.0 min (48 atoms, 144 k-points, light settings) on 16 vCPUs, summing to 2.3 h.", "r²SCAN relaxation, 6 runs (spin-polarised): from 76 s to 4.7 min (both of those: 24 atoms, 112 k-points, 5 steps) on 16 vCPUs (Intel Xeon), summing to 15 min.", "r²SCAN single point with band energies, 2 runs (24 atoms, 270 k-points, spin-polarised): 5.3 min (bands at 14 k-points) and 8.9 min (bands at 286 k-points) on 16 vCPUs (Intel Xeon).", "Together these used 44 vCPU-hours."]}}